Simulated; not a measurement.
{"formula": "PtIn6Bi2", "space_group": "P-62m", "property": "optical response and colour of a metal", "method": {"name": "r²SCAN+rVV10", "program": "dft", "known_error": "In our tests on 21 metals, its reflectance near 633 nm missed the measured one by 4 percentage points in the median, but by 19 to 28 in copper, TiN and AuAl₂, and in an earlier test by 38 in VN."}, "notes": ["The spectrum is that of independent particles, without local fields or spin–orbit coupling. The free electrons' damping isn't calculated, but taken as 0.1 eV. The transitions between bands are smeared by 0.1 eV, and their lifetimes, which would smooth peaks and dips, are left out.", "A reflectance is a flat surface's at normal incidence, and the colour is that of its mirror reflection in daylight. They and ε are means over polarisations. The film is free-standing and has that mean ε, and the sunlight is AM1.5G. The sphere is far smaller than the wavelength, and a value for a range is a mean over photon energy.", "The lowest plasmon is taken as the first energy at which ε₁ rises through zero with an ε₂ under 2, or under 5 if that zero is sharp. The strongest peak of energy loss can lie far higher. Over 8 eV ε₁ often grazes zero, so the plasmon can be many eV wide, and another zero could have counted. Its energy hasn't been tested against measurement."], "structure": {"cell": {"a": 7.959, "c": 4.278}, "sites": [["Pt", "1a", 0, 0, 0], ["In", "3f", 0.3621, 0, 0], ["In", "3g", 0.766, 0, 0.5], ["Bi", "2d", "1/3", "2/3", 0.5]], "relaxed_in": "r²SCAN+rVV10", "starting_structure": "a calculated one from the Alexandria database"}, "values": {"unscreened_plasma_energy_of_free_electrons_eV": 5.07, "least_unscreened_plasma_energy_over_polarisations_eV": 4.62, "polarisation_of_plasmon_and_onset": "across c", "lowest_plasmon_eV": 12.17, "interband_onset_eV": null, "reflectance_percent": {"450 nm": 72, "550 nm": 75, "633 nm": 73, "650 nm": 72}, "permittivity_at_633_nm": {"ε1": -18, "ε2": 31}, "interband_ε2": {"0.5 eV": 104, "0.75 eV": 72, "1 eV": 66, "1.25 eV": 63, "1.5 eV": 47, "2 eV": 30, "3 eV": 12, "5 eV": 4.0}, "plasmonic_quality_−ε1/ε2_at_633_nm": 0.6, "colour_CIELAB": {"L*": 89, "a*": -2, "b*": 2, "C*": 2}, "sunlight_absorbed_by_an_opaque_piece_percent": 26, "daylight_through_a_10_nm_film_percent": 14, "width_of_hyperbolic_range_eV": 0.0, "absorption_of_a_small_sphere_in_water_um2_per_um3": {"400 to 700 nm": 9.9, "700 to 1350 nm": 2.6}, "mean_interband_ε2_from_800_to_2500_nm": 68}, "ground_state": {"method": "r²SCAN+rVV10", "program": "dft", "energy_above_hull_meV_per_atom": 73, "magnetic_order": "none"}, "notes_on_the_results": {"notes": ["The free electrons' plasma energy is 5.07 eV (5.3 across c and 4.6 along c). The plasmon is given for light polarised across c, where the crystal conducts best. With the transitions between bands, the lowest plasmon lies at 12.17 eV, where that polarisation's ε₁ rises through zero and ε₂, with the free electrons' part, is 0.43.", "For light polarised across c, the ε₂ of the transitions between bands is already over 1 at 0.3 eV, the lowest energy that is looked at, so no onset is given. A clear window, in which it stays under 1 just above the plasmon, is looked for only where the plasmon lies under 5 eV.", "At 633 nm, by axis, ε is −25 + 29i across c and −5.2 + 34i along c. Depending on the polarisation, it reflects 77% across c and 64% along c, a contrast of 12 points by the unrounded values.", "The absorption of a small sphere of it in water has no strong, clear peak between 0.5 and 5 eV, but rises to 105 μm² per μm³ by 5 eV. The sphere's plasmon needs ε₁ near −3.5 and a small ε₂."]}, "run_times": {"this_property": ["r²SCAN+rVV10 single point with independent-particle optics (9 atoms, 360 k-points, 134 bands, k·p interpolation between the k-points): 2.8 min on 4 vCPUs (Intel Xeon)."]}}